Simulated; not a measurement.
{"formula": "RbTlMnBr4", "space_group": "P2_1/m", "property": "magnetic ground state among collinear orders", "method": {"name": "r²SCAN+U+rVV10 (U = 1.7 eV on Mn)", "program": "dft", "known_error": "On oxides and halides with a U in our tests, it told rightly whether a magnet has a net moment or is an antiferromagnet in 158 of 184, missed measured ordered moments by 0.3 μB on average, and gave an order to 10 of 11 that really have none. Its competing phases and elements may have used any of our builds. Put on one zero, their energies agreed within 0.13 meV per atom in nine of ten, but about one magnetic run in fifty ended in another state."}, "notes": ["The moments are spins alone, and a site's is that within a sphere whose radius is about 0.4 of its atom's shortest bond.", "The values with spin–orbit coupling rest on a further run, with no atom moved and the spins started along c. All the others leave it out.", "In our tests on five chlorides and bromides, the gap in r²SCAN with a U was up to 1.5 eV too narrow.", "With spin–orbit coupling a gap in r²SCAN+U+rVV10 is usually too narrow, so it needn't be nearer the real one than the gap without."], "caution": "Some of these results are doubtful; see the notes after them.", "values": {"magnetic_order": "antiferromagnetic", "kind_of_order_is_decided_in_this_method": true, "net_moment_μB_per_formula_unit": 0.0, "site_moments_μB": {"Mn": [4.38, -4.38]}, "with_spin_orbit": {"sizes_of_spin_moments_μB": {"Mn": 4.38}}, "without_it_on_the_same_k_points": {"sizes_of_spin_moments_μB": {"Mn": 4.38}}, "list_of_orders": [{"order": "the ground state's order (spins opposed in half of the Mn–Mn pairs at 6.05 Å, half at 6.33 Å, half at 6.99 Å and all at 7.27 Å)", "energy_meV_per_magnetic_atom": -1.0}, {"order": "spins opposed in half of the Mn–Mn pairs at 6.05 Å, half at 6.33 Å, half at 6.99 Å and none at 7.27 Å", "energy_meV_per_magnetic_atom": -0.8}, {"order": "spins opposed in all of the Mn–Mn pairs at 6.05 Å, all at 6.33 Å, all at 6.99 Å and none at 7.27 Å", "energy_meV_per_magnetic_atom": -0.6}, {"order": "spins opposed in all of the Mn–Mn pairs at 6.05 Å, none at 6.33 Å, all at 6.99 Å and none at 7.27 Å", "energy_meV_per_magnetic_atom": -0.6}, {"order": "parallel spins", "energy_meV_per_magnetic_atom": 0}]}, "structure": {"cell": {"a": 7.274, "b": 7.397, "c": 9.394, "beta": 109.56}, "sites": [["Rb", "2e", 0.2001, 0.25, 0.0398], ["Tl", "2e", 0.2811, 0.25, 0.5776], ["Mn", "2e", 0.7869, 0.25, 0.2197], ["Br", "2e", 0.5684, 0.25, 0.3729], ["Br", "2e", 0.6235, 0.25, 0.9378], ["Br", "4f", 0.0234, 0.5077, 0.286]], "relaxed_in": "r²SCAN+U+rVV10 (U = 1.7 eV on Mn)", "starting_structure": "a calculated one from the Alexandria database"}, "ground_state": {"method": "r²SCAN+U+rVV10", "program": "dft", "energy_above_hull_meV_per_atom": 43}, "notes_on_the_results": {"notes": ["By their coarse meshes of k-points, the list's energies can be several meV off.", "Spins are opposed in half of the Mn–Mn pairs at 6.05 Å and in half at 6.33 Å. The spins form alternating (110) layers, 5.0 Å apart. With its spins parallel, the net moment is 5.00 μB per formula unit, which counts the spin outside the spheres too.", "This is the lowest state found from ten collinear starts. The list's distances and energies, per Mn, are from rougher runs with fewer k-points, on the structure relaxed from parallel spins. With the full k-points, and relaxed only where that promised a gain, this state lies 1.0 meV per Mn below parallel spins. Relaxing this order promised next to no gain, so its structure is the one to which the parallel start relaxed. The list leaves out further states, from −0.6 up."]}}